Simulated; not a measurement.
{"fragment": "Ru(cyclo[CH2CHCHCHCHCH])", "formula": "RuC6H7", "face": "Ru(10-15)", "about": "Part of a network of reactions for the thermal atomic layer deposition of Ru on itself. The slab was cut from the crystal at rev-vdW-DF2's lattice (a = 2.711, c = 4.276 Å), and is 7.2 Å thick, with its lowest 50% of atoms held. It has narrow (0001) terraces, between steps of both close-packed sorts. In rev-vdW-DF2's tests of this slab with Cl, CO and an adatom, a finer k-mesh than the energies' moved an energy of adsorption by up to 0.01 eV (0.6%), a wider cell (where the site was the same) by 0.01 eV (0.6%), and more held layers by 0.13 eV (7.0%), where the percentages are of those energies' mean size.", "method": "Plane-wave PAW DFT. rev-vdW-DF2 made the structures and vibrations, from starts that learned potentials proposed, and r²SCAN+rVV10, optB88-vdW and RPBE are single points on those structures. optB88-vdW is close kin to rev-vdW-DF2, so their agreement shows little, and RPBE has no dispersion, so it binds large fragments too weakly. A star marks what is adsorbed. Each fragment is alone in its cell on a clean face, where a film that grows is crowded and rough. Energies are electronic, with no zero-point energy unless they say so. The slab is Ru80, with its lowest 40 atoms held, in a cell of 1.35 nm² by 25 Å, with a dipole correction. Its k-mesh is 2×2 shifted for structures and 3×3 for energies, which are extrapolated from a Gaussian smearing of 0.2 eV. Each energy had a search for lower electronic states. rev-vdW-DF2's also tested for a magnet, and the other methods have spin only where it found one. Free molecules and solids were relaxed in rev-vdW-DF2 too, in cells and meshes of their own, and each method has one cutoff for them and the slab. Atoms count as bonded within 1.22 times the sum of their covalent radii plus 0.1 Å, and hollows of different stacking aren't told apart. Wavenumbers are with the slab held still, so by the reduced mass the stretch of a bond to one of its atoms is too low, by up to about half where that atom is much the lighter.", "search": "The learned potential PET-MAD relaxed 112 starts, which were made by docking it at random sites. It then tried 96 changes to the lowest. Another learned potential relaxed 144 more starts. DFT relaxed 5 of the proposed structures.", "known_errors": ["Against 9 binding energies of H, O and small molecules on Ru, Rh and Ir, derived from measurements, the mean absolute error was 0.33 eV (29% of the mean size) in rev-vdW-DF2, 0.49 (43%) in r²SCAN+rVV10, 0.33 (29%) in optB88-vdW and 0.29 (25%) in RPBE. In rev-vdW-DF2, all of them were too strong. RPBE's error is mostly that of NH₃ and two alkanes, which it binds too weakly or not at all. In rev-vdW-DF2, 7 differences between them of over 0.2 eV (0.61 on average) were 25% off, and 100% had the right sign. So rev-vdW-DF2 missed our pass mark (0.2 eV and 25%, with differences under 50% off and 85% right in sign). Trends between faces are barely tested. No measured case had a halogen, a precursor or a large ligand, or was on Mo or a compound.", "In all 26 whole reactions that were checked against tabulated enthalpies (of metal halides, carbonyls and RuO₄), all four methods put the way from the gaseous precursor to the film too far uphill, by a mean 1.6 to 1.9 eV a molecule (47% to 57% of the mean size). Their spread doesn't show this error, and how it's shared among the steps is unknown.", "A random 75 early fragments were searched again, about three times as hard and from another seed. In rev-vdW-DF2 that found a state over 0.1 eV lower (3% of a mean formation energy) in 6 of them, by at most 0.8 eV. The larger ones among them had had about 50 to 65 starts on PET-MAD, where later ones have 112."], "first_starts_that_became_something_else_on_PET-MAD": {"Ru(C6H6)* + H*": 1, "Ru(cyclo[CCH2CHCHCHCH])* + H*": 1, "RuH(cyclo[CCH2CHCHCHCH])*": 1}, "formation_energy_eV": {"reaction": "Ru(solid) + 6 CH4(g) → Ru(cyclo[CH2CHCHCHCHCH])* + 8.5 H2(g)", "rev-vdW-DF2": 4.12, "r²SCAN+rVV10": 4.62, "optB88-vdW": 4.15, "RPBE": 6.17, "range": "2.05 eV, 43% of their mean size (0.50 eV without RPBE)", "signs": "agree"}, "in_rev-vdW-DF2": {"bonded": "Ru to 5 Ru; C to 1 Ru (×4)", "bonds_to_the_slab_Å": {"Ru1–Ru(s)": [2.48, 2.5, 2.51, 2.68, 2.76], "C2–Ru(s)": [2.2], "C4–Ru(s)": [2.3], "C6–Ru(s)": [2.21], "C13–Ru(s)": [2.41]}, "own_bonds_Å": {"C2–C4": 1.46, "C4–C6": 1.43, "C6–C8": 1.52, "Ru1–C11": 2.09, "C8–C11": 1.52, "C2–C13": 1.44, "C11–C13": 1.45}, "bader_charge_e": -0.21, "bader_charges_e": {"Ru1": 0.15, "C2": -0.12, "C4": -0.11, "C6": -0.12, "C8": 0.06, "C11": -0.15, "C13": -0.12}, "work_function_eV": {"clean": 4.87, "with_it": 4.29}, "d_band_centre_of_the_bonded_atoms_when_clean_eV": -1.45, "largest_move_of_a_slab_atom_Å": 0.11, "wavenumbers_cm-1": "72 84 93 159 164 181 243 287 314 391 475 526 540 583 736 766 784 822 831 885 900 919 964 988 1048 1109 1115 1155 1261 1294 1343 1366 1379 1407 1437 2817 2953 2981 2992 3026 3057 3071", "poses_and_their_eV_above_it_on_the_structures_mesh": [["Ru to 5 Ru; C to 1 Ru (×4)", 0.0], ["Ru to 5 Ru; C to 2 Ru; C to 1 Ru", 0.17], ["Ru to 5 Ru; C to 1 Ru", 0.67], ["Ru to 5 Ru", 0.83]], "structure_Å": "Ru1 0.00 0.00 0.52; C2 2.85 1.11 1.94; H3 3.53 1.94 2.18; C4 3.41 -0.23 1.83; H5 4.50 -0.33 1.78; C6 2.61 -1.38 2.12; H7 3.17 -2.30 2.34; C8 1.32 -1.21 2.89; H9 0.65 -2.07 2.72; H10 1.55 -1.21 3.98; C11 0.63 0.09 2.52; H12 -0.30 0.31 3.08; C13 1.45 1.24 2.22; H14 1.05 2.24 2.45; Ru(s) 0.22 -1.42 -1.50; Ru(s) -0.11 1.44 -1.53; Ru(s) -2.18 -0.24 -0.67; Ru(s) 2.45 -1.12 -0.06; Ru(s) 2.10 1.56 -0.08"}, "notes_on_the_results": {"doubts": ["It has a ring that lies on the slab, and holds its Ru by only one carbon, so it's well on the way to splitting."]}, "run_times": ["a search for a fragment's poses with the learned potential PET-MAD (94 atoms): 764 s on 16 vCPUs (Intel Xeon).", "relaxations with a learned potential, and not DFT (94 atoms): 31 s on one shared H100.", "rev-vdW-DF2 relaxation of a slab, 6 runs (80 to 94 atoms): 45 to 1,157 s each on 16 vCPUs (AMD EPYC, Intel Xeon).", "rev-vdW-DF2 single point on a slab, with a search for lower electronic states, 3 runs (80 to 94 atoms): 31 to 1,168 s each on 16 vCPUs (AMD EPYC, Intel Xeon).", "r²SCAN+rVV10 single point on a slab, with a search for lower electronic states, 2 runs (80 to 94 atoms): 170 to 560 s each on 16 vCPUs (AMD EPYC).", "optB88-vdW single point on a slab, with a search for lower electronic states, 2 runs (80 to 94 atoms): 45 to 85 s each on 16 vCPUs (AMD EPYC).", "RPBE single point on a slab, with a search for lower electronic states, 2 runs (80 to 94 atoms): 39 to 77 s each on 16 vCPUs (AMD EPYC).", "rev-vdW-DF2 force constants of an adsorbate by finite differences in the DFT code, 3 runs (94 atoms): 591 to 1,018 s each on 16 vCPUs (AMD EPYC, Intel Xeon)."]}